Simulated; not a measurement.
{"formula": "FeRhO4", "space_group": "P2_1/c", "property": "magnetic moments under pressure", "method": {"name": "r²SCAN+U (U = 2.5 eV on Fe), from cells of slightly less and more volume with the shape and atoms relaxed, at 0 K", "program": "dft", "known_error": "In our tests of r²SCAN on three strongly magnetic metals, the net moment's fall with pressure was within 12% of the measured one in two of them, but three times too small in YFe₂, and in 29 crystals whose d ln m/d ln V was 1 or more, another meta-GGA found no magnetic order in half, and typically differed by a factor of two in the rest."}, "notes": ["The remaining notes are on the crystal's structure and ground state.", "r²SCAN+U can choose the wrong magnetic order, or give one to a crystal that really has none."], "caution": "The crystal's structure or ground state is in some doubt; see the notes after the results.", "values": {"log_moment_slope_with_log_volume": 0.88, "hydrostatic_bulk_modulus_GPa": 188}, "structure": {"cell": {"a": 5.456, "b": 4.459, "c": 5.458, "beta": 111.89}, "sites": [["Fe", "2a", 0, 0, 0], ["Rh", "2d", 0.5, 0, 0.5], ["O", "4e", 0.1586, 0.2022, 0.3477], ["O", "4e", 0.3443, 0.7089, 0.6584]], "relaxed_in": "r²SCAN+U (U = 2.5 eV on Fe)", "starting_structure": "a calculated one from the Alexandria database"}, "ground_state": {"method": "r²SCAN+U", "program": "dft", "energy_above_hull_meV_per_atom": 80, "magnetic_order": "ferrimagnetic"}, "notes_on_the_results": {"notes": ["With 2% less and more volume (steps of 0.02 in ln V), and the shape and atoms relaxed, in the same magnetic order, the pressure changes by +3.88 and −3.64 GPa, which is a bulk modulus of 188 GPa. Each 1% of volume changes a by 0.25%, b by 0.59% and c by 0.18%, and the angles too.", "The integral of the spin density's size, which is 0.89 μB per atom, changes by −1.75% when squeezed and by +1.78% when stretched, so d ln m/d ln V is 0.88. The net moment changes by +0.018 and −0.011 μB per formula unit.", "The remaining notes are on the crystal's structure and ground state.", "The crystal comes out as a metal with its U, which suits insulators: a U favours moments, and an order of charges or orbitals that would open a gap can be missed.", "The ground state leaves out spin–orbit coupling, which is strong on Rh, and can change or remove the moments, and with them the order and any gap."]}, "run_times": {"this_property": ["r²SCAN+U relaxation in a fixed cell, 9 runs (12 atoms, 672 k-points, spin-polarised): from 22 s to 68 s (both of those: 3 steps) on 16 vCPUs, summing to 6.9 min."]}}